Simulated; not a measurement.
{"step": "HCN* → CH* + N*", "face": "γ-TiAl(110)", "about": "Part of a network of reactions for the thermal atomic layer deposition of TiAl on itself. The slab was cut from the crystal at rev-vdW-DF2's lattice (a = 2.808, c = 4.064 Å), and is 8.4 Å thick, with its lowest 57% of atoms held and Al outermost. Its indices are those of the usual four-atom cell, whose a is √2 times that one. In rev-vdW-DF2 it had the lowest surface energy, by only 1 to 3%, of 8 endings of 5 low-index faces that aren't polar, each in its smallest cell, at chemical potentials midway between those of the film's equilibria with its two neighbouring solids. In rev-vdW-DF2's tests of this slab with Cl, CO and an adatom, a finer k-mesh than the energies' moved an energy of adsorption by up to 0.02 eV (1.3%), a wider cell (where the site was the same) by 0.02 eV (1.4%), and more held layers by 0.09 eV (6.0%), where the percentages are of those energies' mean size. The film is taken to be this form of the crystal, though it may grow in another, or be amorphous. The clean slab has no moment in rev-vdW-DF2, but r²SCAN+rVV10 has a magnetic state that is 5 meV an atom lower, which isn't used.", "method": "Plane-wave PAW DFT in our DFT code. rev-vdW-DF2 made the structures and vibrations, from starts that learned potentials proposed, and r²SCAN+rVV10, optB88-vdW and RPBE are single points on those structures. optB88-vdW is close kin to rev-vdW-DF2, so their agreement shows little, and RPBE has no dispersion, so it binds large fragments too weakly. A star marks what is adsorbed. Each fragment is alone in its cell on a clean face, where a film that grows is crowded and rough. Energies are electronic, with no zero-point energy unless they say so. The slab is Al48Ti36, with its lowest 48 atoms held, in a cell of 1.37 nm² by 22.5 Å, with a dipole correction. Its k-mesh is 2×2 shifted for structures and 3×3 for energies, which are extrapolated from a Gaussian smearing of 0.2 eV. Each energy had a search for lower electronic states. rev-vdW-DF2's also tested for a magnet, and the other methods have spin only where it found one. Wavenumbers are with the slab held still, so by the reduced mass the stretch of a bond to one of its atoms is too low, by up to about half where that atom is much the lighter. Reactants and products are each at their lowest found, and apart, from runs that aren't among those timed here. Free molecules and solids were relaxed in rev-vdW-DF2 too, in cells and meshes of their own, and each method has one cutoff for them and the slab. Atoms count as bonded within 1.22 times the sum of their covalent radii plus 0.1 Å, and hollows of different stacking aren't told apart.", "search": "The learned potential PET-MAD began 18 scans and 40 guesses with the bonds half made, and refined the lowest, which it also tried at 24 other places. Another learned potential climbed from 32 copies of the lowest tops. DFT tried 3 of the lowest paths, and a lower one may exist. Moves between sites and conformers are taken to be faster than the step. One calculator jumped between all these structures, which is the likely cause of any warning on its trajectory's energy.", "known_errors": ["Against 15 barriers of small molecules on Ru, Rh, Ir and NiAl, derived from measurements (three are those of functionals that match molecular beams, one of them RPBE), the mean absolute error was 0.41 eV (46% of the mean size) in rev-vdW-DF2, 0.50 (55%) in r²SCAN+rVV10, 0.35 (39%) in optB88-vdW and 0.16 (18%) in RPBE. On average rev-vdW-DF2 put the 7 from the gas 0.56 eV (77%) too low, the 5 splittings on the surface 0.29 eV (31%) too low and the 3 recombinations 0.28 eV (22%) too high. In rev-vdW-DF2, 29 differences between them of over 0.2 eV (0.87 on average) were 58% off, and 86% had the right sign. So rev-vdW-DF2 missed our pass mark (0.2 eV and 25%, with differences under 50% off and 85% right in sign). RPBE met it. Trends between faces are barely tested. No measured case had a halogen, a precursor or a large ligand, or was on Mo or a silicide.", "A random 162 steps were searched again on PET-MAD alone, about three times as hard and from another seed. In rev-vdW-DF2 its top was over 0.1 eV lower (about 14% of a typical barrier) in 24, and that much higher in 11. Only 10 of the lower ones were converged saddles that lead to the products, and those were at most 0.5 eV lower.", "As a test of the program alone, VASP made r²SCAN+rVV10 single points on the same structures for 1099 steps of smaller fragments without spin. Its barriers differed from our DFT code's by a mean 0.004 eV (0.6% of their mean size), and by at most 0.03."], "outcome": "The top is a saddle that was converged on DFT's forces, with a negative curvature along its mode. DFT relaxations from its two sides gave the structures before and after it. Those could stop at 0.05 eV/Å, so either may be a shelf and no true minimum.", "top_above_the_reactants_eV": {"rev-vdW-DF2": 0.6, "r²SCAN+rVV10": 0.62, "optB88-vdW": 0.57, "RPBE": 0.61, "range": "0.05 eV, 8% of their mean size (0.05 eV without RPBE)"}, "top_above_the_free_molecule_eV": {"rev-vdW-DF2": -1.94, "r²SCAN+rVV10": -2.01, "optB88-vdW": -1.96, "RPBE": -1.04, "range": "0.97 eV, 56% of their mean size (0.07 eV without RPBE)", "signs": "agree"}, "reaction_energy_eV": {"rev-vdW-DF2": -1.24, "r²SCAN+rVV10": -1.45, "optB88-vdW": -1.29, "RPBE": -1.13, "range": "0.32 eV, 25% of their mean size (0.21 eV without RPBE)", "signs": "agree"}, "rates": {"about": "By transition-state theory, at kT/h over the highest in free energy of the top and the two sides, with no tunnelling, diffusion or count of equivalent paths. Where two fragments meet, a constant is per site, and is to be multiplied by both coverages. The adsorbate's atoms vibrate harmonically on a rigid slab, with imaginary modes and those under 50 cm⁻¹ raised to that, which understates the entropy of what is loosely bound.", "°C": [200, 300, 400], "forward": {"rev-vdW-DF2_zero_point_change_to_the_top_eV": -0.07, "rev-vdW-DF2_prefactor_over_the_top_at_300_°C_per_s": "1.1e+13", "log10_rate_constant_per_s": {"rev-vdW-DF2": [7.4, 8.4, 9.2], "r²SCAN+rVV10": [7.1, 8.2, 9.0], "optB88-vdW": [7.6, 8.6, 9.3], "RPBE": [7.2, 8.3, 9.1], "range": [0.5, 0.4, 0.3], "range_without_RPBE": [0.5, 0.4, 0.3]}}, "backward": {"rev-vdW-DF2_zero_point_change_to_the_top_eV": -0.01, "rev-vdW-DF2_prefactor_over_the_top_at_300_°C_per_s": "8.1e+12", "log10_rate_constant_per_s": {"rev-vdW-DF2": [-6.6, -3.1, -0.7], "r²SCAN+rVV10": [-9.1, -5.2, -2.5], "optB88-vdW": [-6.8, -3.4, -0.9], "RPBE": [-5.5, -2.3, 0.0], "range": [3.6, 2.9, 2.5], "range_without_RPBE": [2.5, 2.1, 1.8]}}, "from_the_gas": {"about": "Of an ideal gas that is trapped at every collision, and then either leaves or takes this step, on 15 sites a nm².", "collisions_per_site_and_s_at_10_Pa": [16000.0, 14000.0, 13000.0], "log10_chance_per_collision": {"rev-vdW-DF2": [0.0, 0.0, 0.0], "r²SCAN+rVV10": [0.0, 0.0, 0.0], "optB88-vdW": [0.0, 0.0, 0.0], "RPBE": [0.0, 0.0, 0.0], "range": [0.0, 0.0, 0.0], "range_without_RPBE": [0.0, 0.0, 0.0]}}}, "in_rev-vdW-DF2": {"apart": {"HCN*": "C to 2 Al and 1 Ti; N to 1 Al and 2 Ti", "CH*": "C to 2 Al and 2 Ti", "N*": "N to 2 Al and 2 Ti"}, "along_the_path": {"before": {"eV_against_the_top_on_the_structures_mesh": -0.16, "parting_C1–N3_Å": 1.5, "bonded": "C to 2 Al and 1 Ti; N to 2 Al and 2 Ti"}, "top": {"eV_against_the_top_on_the_structures_mesh": 0.0, "parting_C1–N3_Å": 1.85, "bonded": "C to 2 Al and 1 Ti; N to 2 Al and 2 Ti"}, "after": {"eV_against_the_top_on_the_structures_mesh": -1.74, "parting_C1–N3_Å": 3.11, "bonded": "C to 2 Al and 2 Ti; N to 2 Al and 2 Ti"}}, "at_the_top": {"bonds_to_the_slab_Å": {"C1–Ti(s)": [2.02], "C1–Al(s)": [2.19, 2.19], "N3–Al(s)": [1.97, 1.97], "N3–Ti(s)": [2.17, 2.22]}, "own_bonds_Å": {"C1–H2": 1.1, "C1–N3": 1.85}, "bader_charge_e": -2.98, "bader_charges_e": {"C1": -1.28, "H2": 0.07, "N3": -1.77}, "work_function_eV": {"clean": 4.29, "with_it": 4.17}, "d_band_centre_of_the_bonded_atoms_when_clean_eV": 1.13, "largest_move_of_a_slab_atom_Å": 0.22, "wavenumbers_cm-1": "473i 215 347 396 525 527 674 921 3014", "structure_Å": "C1 0.00 0.00 0.44; H2 0.00 0.12 1.53; N3 0.00 -1.85 0.28; Ti(s) 0.01 -0.54 -1.52; Al(s) 2.02 0.76 0.04; Al(s) -2.01 0.76 0.04; Ti(s) 0.00 -3.31 -1.32; Al(s) 1.96 -2.05 0.19; Al(s) -1.96 -2.05 0.19"}}, "notes": ["No barrier was sought between the gas and its adsorbed state."], "run_times": ["a search for a fragment's poses with the learned potential PET-MAD (87 atoms): 119 s on 16 vCPUs (AMD EPYC).", "a search for a step's saddles with the learned potential PET-MAD (87 atoms): 435 s on 16 vCPUs (AMD EPYC).", "rev-vdW-DF2 search for a saddle and its ends in our DFT code, with the learned potential PET-MAD choosing the steps (87 atoms): 543 s on 16 vCPUs (AMD EPYC).", "rev-vdW-DF2 relaxation of a slab in our DFT code (84 atoms): 24 s on 16 vCPUs (AMD EPYC).", "rev-vdW-DF2 single point on a slab in our DFT code, with a search for lower electronic states, 3 runs (84 to 87 atoms): 16 to 269 s each on 16 vCPUs (AMD EPYC).", "r²SCAN+rVV10 single point on a slab in our DFT code, with a search for lower electronic states, 2 runs (84 to 87 atoms): 80 to 130 s each on 16 vCPUs (AMD EPYC).", "optB88-vdW single point on a slab in our DFT code, with a search for lower electronic states, 2 runs (84 to 87 atoms): 34 to 35 s each on 16 vCPUs (AMD EPYC).", "RPBE single point on a slab in our DFT code, with a search for lower electronic states, 2 runs (84 to 87 atoms): 23 to 29 s each on 16 vCPUs (AMD EPYC).", "searches for saddles and their ends with a learned potential, and not DFT (87 atoms): 18 s on one shared H100.", "rev-vdW-DF2 force constants of an adsorbate by finite differences in our DFT code (87 atoms): 229 s on 16 vCPUs (AMD EPYC)."]}